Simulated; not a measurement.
{"formula": "ScHfZn3", "space_group": "Cmcm", "property": "relaxed structure and formation energy", "method": {"name": "r²SCAN", "program": "dft", "known_error": "On alloys and other crystals with few anions or none in our tests, it missed measured formation enthalpies by 0.05 eV per atom and volumes by 1.5% on average. Its competing phases and elements may have used any of our builds. Put on one zero, their energies agreed within 0.13 meV per atom in nine of ten, but about one magnetic run in fifty ended in another state."}, "notes": ["A learned potential took the relaxation's first steps, and DFT finished it. No distortion of lower symmetry was looked for, except any that an order of spins or orbitals brings, so the crystal may be unstable against one.", "The values with spin–orbit coupling rest on a further run, with no atom moved. All the others leave it out.", "The hull is built from a list of measured and predicted phases of these elements, in the same method. Most of those were relaxed by a learned potential and then loosely by DFT, which in a few left the potential's cell as it was.", "In our tests the cohesive energies of 22 transition metals missed by 0.4 eV per atom on average, and a compound carries its elements' errors in proportion.", "The states at the Fermi level are averaged over about 0.1 eV.", "A label such as Zn1 counts that element's sites, in the structure's order.", "The formation energy is relative to hcp Sc (ferromagnetic in r²SCAN, unlike the real metal; the moments lower that metal by about 40 meV per Sc atom), hcp Hf and hcp Zn.", "Our list of phases has no other structure of this formula, so none was compared."], "structure": {"cell": {"a": 3.219, "b": 25.816, "c": 4.223}, "sites": [["Sc", "4c", 0, 0.0739, 0.25], ["Hf", "4c", 0, 0.784, 0.25], ["Zn", "4c", 0, 0.3796, 0.25], ["Zn", "4c", 0, 0.4761, 0.25], ["Zn", "4c", 0, 0.6731, 0.25]], "relaxed_in": "r²SCAN", "before_relaxation": {"source": "a calculated one from the Alexandria database", "space_group": "Cmcm", "cell": {"a": 3.188, "b": 26.215, "c": 4.29}, "sites": [["Sc", "4c", 0, 0.074, 0.25], ["Hf", "4c", 0, 0.7825, 0.25], ["Zn", "4c", 0, 0.3796, 0.25], ["Zn", "4c", 0, 0.4761, 0.25], ["Zn", "4c", 0, 0.673, 0.25]]}}, "values": {"formation_energy_eV_per_atom": -0.326, "energy_above_hull_meV_per_atom": 17, "cohesive_energy_eV_per_atom": 3.29, "band_gap_eV": 0.0, "states_at_fermi_level_per_eV_per_atom": 0.75, "unenhanced_sommerfeld_coefficient_mJ_per_K2_per_mol_of_atoms": 1.76, "density_g_per_cm3": 7.94, "volume_Å3_per_atom": 17.55, "magnetic_order": "none", "formation_energy_with_spin_orbit_eV_per_atom": -0.327, "band_gap_with_spin_orbit_eV": 0.0, "states_at_fermi_level_with_spin_orbit_per_eV_per_atom": 0.75, "dimensions_of_bonding": 3, "is_polar": false, "nearest_neighbours_Å": {"Zn–Zn": 2.45, "Hf–Zn": 2.86, "Sc–Zn": 2.91}, "neighbours": {"Sc": "12 Zn at 2.91 to 3.03 Å and 2 Sc at 3.22 Å", "Hf": "7 Zn (1 at 2.86, 4 at 2.88 and 2 at 2.95 Å) and 6 Hf (4 at 3.18 and 2 at 3.22 Å)", "Zn1": "5 Zn (1 at 2.49, 2 at 2.51 and 2 at 3.22 Å), 4 Sc at 2.91 Å and 2 Hf at 2.95 Å", "Zn2": "3 Zn (2 at 2.45 and 1 at 2.49 Å) and 6 Sc (4 at 2.95 and 2 at 2.99 Å)", "Zn3": "4 Zn (2 at 2.51 and 2 at 3.22 Å, the nearest two 114° apart), 5 Hf (1 at 2.86 and 4 at 2.88 Å) and 2 Sc at 3.03 Å"}, "lowest_mixture_of_other_formulas": [{"formula": "ScZn2", "space_group": "P6/mmm", "share_of_atoms": 0.6, "formation_energy_eV_per_atom": -0.407, "structure_is_by_analogy": true}, {"formula": "Hf6Zn7", "space_group": "R-3m", "share_of_atoms": 0.325, "formation_energy_eV_per_atom": -0.256, "structure_is_from": "OQMD"}, {"formula": "Hf2Zn", "space_group": "I4/mmm", "share_of_atoms": 0.075, "formation_energy_eV_per_atom": -0.202, "structure_is_from": "the Materials Project"}], "energy_above_that_mixture_meV_per_atom": 17}, "notes_on_the_results": {"notes": ["No lower state came from starting with parallel or opposed spins."]}, "run_times": {"relaxation_and_ground_state": ["The learned potential PET-MAD, first guess at the structure, which DFT may not use (10 atoms): 12 s on 4 vCPUs (Intel Xeon).", "r²SCAN single point, 4 runs (10 atoms): from 12 s (336 k-points, light settings) to 27 s (540 k-points) on 4 vCPUs (AMD EPYC), summing to 73 s.", "r²SCAN single point, 8 runs (spin-polarised, light settings): from 10 s (10 atoms, 336 k-points) to 78 s (20 atoms, 192 k-points) on 16 vCPUs, summing to 3.8 min.", "r²SCAN relaxation (10 atoms, 405 k-points, 5 steps): 13 s on 16 vCPUs (AMD EPYC).", "r²SCAN single point with band energies (10 atoms, 405 k-points, bands at 239 k-points): 11 s on 16 vCPUs (AMD EPYC).", "r²SCAN single point with density of states (10 atoms, 140 k-points, 1,120-point k-mesh for the density of states): 10 s on 16 vCPUs (AMD EPYC).", "r²SCAN+SOC single point with density of states (10 atoms, 140 k-points, 1,120-point k-mesh for the density of states): 42 s on 16 vCPUs (AMD EPYC).", "Together these used 86 vCPU-minutes."]}}